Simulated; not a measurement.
{"formula": "CaAg2SiTe4", "space_group": "I-42m", "property": "Seebeck coefficient against doping and temperature", "of": {"carriers": "holes"}, "method": {"name": "Boltzmann equation at a constant relaxation time, on r²SCAN's bands with spin–orbit coupling and without rVV10", "program": "The DFT code and BoltzTraP2 26.3.1", "known_error": "In our only tests with gaps over 1 eV in r²SCAN, on three oxides and TiCoSb, whose gaps reach 2.2 eV, it fell short of all 14 measured coefficients, typically by a third."}, "notes": ["BoltzTraP2 interpolated the bands from 149 k-points that symmetry leaves distinct, and misses further points near the edges by about 1 meV.", "Each mass is that of one parabolic band with as many holes and the same conductivity or Seebeck coefficient.", "The values without an axis are for grains of all orientations side by side.", "While one sign of carrier conducts, the coefficient depends on how the relaxation time changes with energy, and not on its length. The second set of values has scattering in proportion to the density of states, which in doped crystals missed measurements by more, nearly always falling short, and sometimes had the wrong sign.", "Doping only moves the Fermi level in the static crystal's bands, which is crude at 10²¹ per cm³. Phonon drag and polarons are left out, and whether the crystal can be so doped or so heated isn't calculated.", "The remaining notes are on the crystal's structure and ground state.", "r²SCAN+rVV10 puts Cu's and Ag's filled d levels too high, so such a compound's gap is typically 0.6 to 1.1 eV too narrow, and can close."], "structure": {"cell": {"a": 6.788, "c": 11.22}, "sites": [["Ag", "4d", 0, 0.5, 0.25], ["Ca", "2a", 0, 0, 0], ["Si", "2b", 0, 0, 0.5], ["Te", "8i", 0.2137, 0.2137, 0.3707]], "relaxed_in": "r²SCAN+rVV10", "starting_structure": "a calculated one from the Alexandria database"}, "values": {"net_doping_per_cm3": [1e+18, 1e+19, 1e+20, 1e+21], "seebeck_coefficient_microvolt_per_K": {"300 K": [492, 297, 133, 52], "600 K": [611, 414, 230, 95], "900 K": [684, 486, 294, 128]}, "seebeck_coefficient_with_scattering_by_density_of_states_microvolt_per_K": {"300 K": [424, 230, 68, -15], "600 K": [523, 326, 141, 7], "900 K": [591, 393, 201, 40]}, "seebeck_coefficient_by_axis_microvolt_per_K": {"a": {"300 K": [501, 306, 141, 56], "600 K": [622, 426, 240, 101], "900 K": [693, 496, 303, 135]}, "c": {"300 K": [479, 284, 121, 42], "600 K": [593, 396, 212, 82], "900 K": [664, 467, 275, 113]}}, "conductivity_over_relaxation_time_1e18_per_ohm_m_s": {"300 K": [0.055, 0.54, 4.8, 31], "600 K": [0.042, 0.42, 3.9, 26], "900 K": [0.031, 0.31, 2.9, 22]}, "conductivity_over_relaxation_time_by_axis_1e18_per_ohm_m_s": {"a": {"300 K": [0.047, 0.47, 4.4, 32], "600 K": [0.039, 0.39, 3.7, 27], "900 K": [0.03, 0.3, 2.9, 23]}, "c": {"300 K": [0.07, 0.68, 5.6, 28], "600 K": [0.047, 0.47, 4.2, 24], "900 K": [0.032, 0.31, 3.0, 20]}}, "undoped_seebeck_coefficient_microvolt_per_K": {"900 K": 234}, "undoped_seebeck_coefficient_with_scattering_by_density_of_states_microvolt_per_K": {"900 K": 183}, "undoped_seebeck_coefficient_by_axis_microvolt_per_K": {"a": {"900 K": 221}, "c": {"900 K": 260}}, "undoped_conductivity_over_relaxation_time_1e18_per_ohm_m_s": {"900 K": 0.00087}, "undoped_conductivity_over_relaxation_time_by_axis_1e18_per_ohm_m_s": {"a": {"900 K": 0.00087}, "c": {"900 K": 0.00087}}, "undoped_carriers_of_each_sign_per_cm3": {"900 K": 1.7e+16}, "fermi_level_below_the_valence_band_top_eV": {"300 K": [-0.08, -0.02, 0.06, 0.23], "600 K": [-0.23, -0.11, 0.02, 0.2], "900 K": [-0.42, -0.25, -0.06, 0.16]}, "conductivity_mass_in_electron_masses": {"300 K": [0.51, 0.52, 0.59, 0.91], "600 K": [0.67, 0.68, 0.72, 1.1], "900 K": [0.91, 0.92, 0.96, 1.3]}, "seebeck_mass_in_electron_masses": {"300 K": [0.99, 0.99, 1.1, 1.8], "600 K": [1.2, 1.3, 1.3, 1.7], "900 K": [1.5, 1.5, 1.5, 1.6]}, "highest_power_factor_over_relaxation_time_1e10_W_per_m_K2_s": {"300 K": 9.1, "600 K": 26, "900 K": 38}, "doping_at_that_power_factor_per_cm3": {"300 K": 4e+20, "600 K": 5e+20, "900 K": 6e+20}, "seebeck_coefficient_at_that_power_factor_microvolt_per_K": {"300 K": 79, "600 K": 133, "900 K": 165}, "with_a_coefficient_of_at_least_100_microvolt_per_K": {"highest_power_factor_over_relaxation_time_1e10_W_per_m_K2_s": {"300 K": 8.9}, "doping_at_that_power_factor_per_cm3": {"300 K": 2e+20}, "seebeck_coefficient_at_that_power_factor_microvolt_per_K": {"300 K": 100}}, "gap_of_these_bands_eV": 1.47}, "ground_state": {"method": "r²SCAN+rVV10", "program": "dft", "energy_above_hull_meV_per_atom": 83, "magnetic_order": "none"}, "notes_on_the_results": {"notes": ["The bands have a gap of 1.47 eV, against a gap of 1.50 eV without spin–orbit coupling.", "Within 0.3 eV of their top, the valence bands have maxima at Γ (one valley), at the zone-boundary point k = (0.5, 0.5, 0) (2 valleys) and at Γ (one valley, 0.13 eV lower). Here k is in the reciprocal axes of the conventional cell. Valleys with a barrier of under 15 meV between them count as one.", "The undoped values hang on the gap, and the coefficient above all on the assumption that electrons and holes have the same relaxation time. At 900 K they hold only for a perfect crystal, since a real one's defects can outnumber so few carriers. At 300 and 600 K the gap is too wide for the sums to give them.", "The highest power factor is sought among the dopings of 10¹⁷ to 10²¹ per cm³ that give the coefficient the carriers' own sign, and leave the Fermi level within 0.5 eV of the gap. At 300 K its coefficient is under 100 μV/K in size, so the carriers' own conduction of heat would leave a poor thermoelectric."]}, "run_times": {"this_property": ["r²SCAN single point, 2 runs (8 atoms): 11 s (32 k-points) and 14 s (144 k-points) on 4 vCPUs (AMD EPYC).", "r²SCAN single point with band energies, 2 runs (8 atoms, 32 k-points): 10 s (bands at 20 k-points) and 26 s (bands at 42 k-points) on 4 vCPUs (AMD EPYC).", "r²SCAN+SOC single point with band energies, 3 runs (8 atoms, 32 k-points): from 26 s (bands at 22 k-points) to 42 s (bands at 56 k-points) on 16 vCPUs, summing to 1.7 min.", "r²SCAN+SOC single point with band energies (8 atoms, 32 k-points, bands at 3 k-points): 34 s on 4 vCPUs (Intel Xeon).", "BoltzTraP2, band interpolation and Boltzmann transport (8 atoms, 14 bands, 149 irreducible k-points): 7 s on 4 vCPUs (AMD EPYC).", "BoltzTraP2, band interpolation and search for valleys (8 atoms, 14 bands, 149 irreducible k-points): 7 s on 4 vCPUs (AMD EPYC).", "Together these used 34 vCPU-minutes."]}}